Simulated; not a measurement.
{"formula": "SrAl2SiO6", "space_group": "C2/c", "property": "lattice thermal conductivity", "of": {"temperature_K": 600}, "method": {"name": "the phonons' Boltzmann equation by relaxation times, with three-phonon and isotope scattering, and wave-like tunnelling between branches, on forces from r²SCAN", "program": "The DFT code and phono3py 4.13, with our own scripts for the force constants", "known_error": "In our tests near 300 K, some in PBEsol, crystals that were too anharmonic for this method or had imaginary modes came out at 0.3 to 4 times the measured value."}, "notes": ["The crystal is taken as perfectly ordered, and any mixing of its elements on one kind of site, as in a solid solution, would usually lower the conductivity, and greatly if their masses differ widely.", "An element's sites are numbered in the order in which the structure lists them.", "Wavevectors q are in the reciprocal axes of the conventional cell.", "The remaining notes are on the crystal's structure and ground state.", "The gap in r²SCAN is typically 20 to 30% too narrow, by our tests."], "caution": "Some of these results are doubtful; see the notes after them.", "values": {"conductivity_W_per_m_K": null}, "structure": {"cell": {"a": 10.751, "b": 9.126, "c": 6.198, "beta": 120.54}, "sites": [["Sr", "4e", 0, 0.1914, 0.25], ["Al", "8f", 0.2052, 0.4381, 0.1549], ["Si", "4e", 0, 0.809, 0.25], ["O", "8f", 0.0997, 0.2836, 0.0001], ["O", "8f", 0.1047, 0.0913, 0.6925], ["O", "8f", 0.1773, 0.4396, 0.4146]], "relaxed_in": "r²SCAN", "starting_structure": "a calculated one from the Alexandria database"}, "ground_state": {"method": "r²SCAN", "program": "dft", "energy_above_hull_meV_per_atom": 72, "magnetic_order": "none"}, "notes_on_the_results": {"notes": ["The conductivity isn't settled, since the fitted force constants give imaginary phonons, among them a long sound wave of 11i cm⁻¹ at q = (0, 1/6, 0) (in the Brillouin zone of C2/c), with 53% of its kinetic energy on Sr, 31% on O (13% on O2 and 12% on O3) and 10% on Al, which may be the fit's error or a real instability.", "With the imaginary modes simply left out, phono3py gives 2.0 W/(m K) at 600 K, as a mean over directions, with principal values from 1.2 to 2.7. That is by relaxation times and tunnelling, and without four-phonon scattering. It may be far off, and counts as no value. In our test in DFT, five real crystals with modes of up to 110i cm⁻¹ came out at 0.3 to 1.9 times their measured conductivities.", "Its harmonic spectrum, by frozen waves, leaves it unsettled whether any mode is imaginary. The lowest came out at 8i cm⁻¹ at q = (0, 1/4, 0)."]}, "run_times": {"this_property": ["Drawing of randomly displaced supercells: 3 s on 4 vCPUs (AMD EPYC).", "r²SCAN single point, 64 runs: from 5 s (60 atoms, 2×2×2 k-mesh) to 23 s (80 atoms, 2×2×2 k-mesh) on 16 vCPUs, summing to 13 min.", "r²SCAN single point, 10 runs: from 18 s (80 atoms, 2 k-points) to 26 s (60 atoms, 4 k-points) on 4 vCPUs (Intel Xeon), summing to 3.5 min.", "r²SCAN DFPT permittivity and Born charges with their ground state (20 atoms, 36 k-points, further k-points of its own for the field's response): 22 s on 16 vCPUs (Intel Xeon).", "phono3py, harmonic phonons, after a fit of force constants to given forces (20 atoms, 350 q-points): 97 s on 16 vCPUs (AMD EPYC).", "phono3py, phonon Boltzmann transport by relaxation times with three-phonon scattering, after a fit of force constants to given forces (20 atoms, 350 q-points): 3.9 min on 16 vCPUs (AMD EPYC).", "Together these used 5.3 vCPU-hours."]}}